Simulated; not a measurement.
{"subject": "Diffusion of one W adatom on Rh(111) with a quarter monolayer of S", "series": ["Adatoms on Rh(111) with a quarter monolayer of S, in which the adatom changes", "W adatoms on Rh(111), with a quarter monolayer of an adsorbate, in which the adsorbate changes"], "substrate": "The cell has Rh₆₄S₄ and one adatom, in 10.69 × 10.69 Å at 60°, and is 23.6 Å high. It was cut from the fcc crystal (a = 3.780 Å in PBEsol), with close-packed rows along x, and its lowest 32 atoms are held. The added element's arrangement is a chosen model, p(2×2) and begun in the fcc hollows, and wasn't compared with others, such as mixed, clustered or misfitted ones. The clean slab was relaxed in each semilocal method, also from one random shake, which found nothing lower by over 0.02 eV. The lowest site's slab was also relaxed without its adatom. It ended under that clean slab, by 0.28 eV in PBEsol (with atoms moved by up to 1.5 Å), 0.24 eV in r²SCAN+rVV10 (with atoms moved by up to 1.5 Å) and 0.27 eV in RPBE (with atoms moved by up to 1.6 Å). So there adsorption energies count from that reconstructed layer, which this cell's size may select, and whose arrangement the site may or may not share. The clean surface's other values, the changes from it and the names of places are of the first structure. No other reconstruction was tried, whatever the real face does.", "method": {"PBEsol": "Plane-wave PAW in the DFT code, with a cutoff of 420 eV (the middle of a smooth one), 3 × 3 k-points centred on Γ, Gaussian smearing of 0.15 eV extrapolated to zero, and a dipole correction. Sites and saddles were run without spin, unless a test of each found a lower magnetic state. Each site and saddle is converged to 0.03 eV/Å on DFT's own forces, and each saddle's DFT curvature along its path is negative or nearly zero, unless a doubt says otherwise. Forces had an SCF tolerance of 1e-6 eV an atom, which is looser than the default. Each energy had the default, and the program's search for lower electronic states. In a magnetic slab that search keeps the order of the slab's moments.", "r²SCAN+rVV10": "Converged in the same way at its own lattice constant (+0.2%), with a cutoff of 450 eV. Its points began at PBEsol's, and it had no search of its own for other sites or paths.", "RPBE": "Converged in the same way at its own lattice constant (+1.9%), with a cutoff of 420 eV. PBEsol's points didn't give its barriers, so it had a search of its own, from those paths.", "search": "The learned potential PET-MAD-S v1.6.0, corrected to this case's 255 PBEsol points, proposed the structures. From 9 unlike places it found 36 sites and traced 205 paths between sites. Exchange with the surface's atoms isn't covered. Every energy here is DFT's, but which sites a saddle joins, and the stability of each point in other directions, rest on that corrected potential.", "left_out": "The energies have no zero-point or thermal part, and no spin–orbit coupling. The cell is neutral, and the surface has no defects but those named."}, "known_errors": ["No measurement on a strained, capped, alloyed or partly covered metal was compared. Against 87 measured barriers on flat faces, mostly of metals, r²SCAN+rVV10's median error is 26% (0.08 eV), more often too high than too low, which misses our mark of 20%. Between cases that share an adatom or a substrate and differ by over 0.1 eV, it has the right order in 169 of 186 pairs, with a mean error of 47% of the mean difference. The measurements have errors too, and those of different laboratories sometimes differ severalfold. On the 67 that all three have, the median errors are 25% in r²SCAN+rVV10, 26% in PBEsol and 19% in RPBE.", "Against 26 measured adsorption energies of metal atoms, nearly all on metals, r²SCAN+rVV10's median error is 26% (0.53 eV; always guessing the measured median gives 15%), and it binds too strongly in 21. That misses our mark of 10%.", "A harder search from other starts, begun on another potential, was made for 24 random cases of this sort. It changed none of 31 barriers by over 0.03 eV, and 2 more had a value in only one of the searches. Rearranged structures are only met by chance, and it met one over 0.1 eV below the usual search's lowest in 1 of those cases. In one its lowest site was 1.6 eV (20%) higher.", "In 15 random cases on flat metals, two more layers with a finer k-mesh and more vacuum changed barriers by a mean of 0.01 eV (2% of their mean size) and at most 0.03 eV, and adsorption energies by a mean of 0.04 eV (1% or less of their mean size) and at most 0.14 eV. In 1 case the larger cell gave no barrier. In one more the two cells' lowest sites were unlike structures, 2.8 eV apart.", "In 11 random cases on flat metals, a wider cell changed barriers by a mean of 0.01 eV (3% of their mean size) and at most 0.07 eV, and adsorption energies by a mean of 0.04 eV (1% of their mean size) and at most 0.11 eV. In one more the two cells' lowest sites were unlike structures, 1.1 eV apart."], "meanings": "An adsorption energy is from the clean slab and the free atom, and is negative where the atom binds. A barrier for hopping is the highest saddle on the lowest route that was found from the adatom's lowest site to a copy of it, less that site's energy. A structure counts as rearranged, and not as a site, if an atom of the slab has left its place, or if the adatom lies over 2 Å below where it would touch the slab from above (by covalent radii). The capping S isn't counted in that height, so a site may lie between the caps or under them. At a site the S may have moved to the next hollow, but not off the slab.", "doubts": ["Some of these results are doubtful; see the notes after them."], "energies_eV": {"barrier for hopping, in the easiest direction": {"PBEsol": 0.838, "r²SCAN+rVV10": 0.788}, "adsorption energy": {"PBEsol": -7.067, "r²SCAN+rVV10": -6.307, "RPBE": -5.754}}, "not_found": ["RPBE has no barrier for hopping in the easiest direction, as its search ended with no route whose site and highest saddle it had both matched to converged ones."], "agreement_between_methods": ["The barrier for hopping spans 0.050 eV among these 2 methods, or 6% of their mean size.", "The adsorption energy spans 1.313 eV among these 3 methods, or 21% of their mean size.", "They agree on the sign of each energy that more than one of them gives."], "rates_per_second": {"about": "At 25, 100, 250 and 400 °C, for crossing one copy of that saddle from the site that its barrier counts from, by transition-state theory with no tunnelling or recrossing. The prefactors haven't been checked against measurements, and an error of 0.1 eV in a barrier changes a rate 49-fold at 25 °C and 5.6-fold at 400 °C.", "hopping, in the easiest direction": {"prefactor": "6.2e12, 7.8e12, 1.1e13, 1.4e13 (assumed to be kT/h, so these rates may be tenfold off or more)", "PBEsol": "4.2e-2, 3.7e1, 9.2e4, 7.5e6", "r²SCAN+rVV10": "3.0e-1, 1.8e2, 2.8e5, 1.8e7", "fastest_over_slowest": "7, 4.7, 3, 2.4"}}, "routes_in_PBEsol": {"barrier for hopping, in the easiest direction": "Routes of this height span the whole plane. On the corrected potential one of them has 19 moves, of 0.2, 0.4, 0.5, 0.1, 0.1, 0.1, 0.5, 0.4, 0.2, 0.1, 0.2, 0.0, 0.4, 0.0, 1.8, 0.4, 0.0, 0.2 and 0.1 Å, and advances by (2.7, -4.6) Å. A move of under 0.3 Å is the surface's own rearrangement, such as a dimer's flip. At its highest saddle it is mostly the surface's atoms that move."}, "sites_and_saddles_in_PBEsol": {"lowest site": {"nearest_neighbours_A": "1 Rh at 2.25, 1 S at 2.37, 1 S at 2.43, 1 Rh at 2.44, 1 Rh at 2.56", "height_over_the_clean_slab's_outermost_atom_A": 0.1, "most_displaced_atom_of_the_slab": "S, by 1.59 Å, with its neighbours 1 Rh at 2.31, 1 Rh at 2.37, 1 Rh at 2.41, 1 W at 2.43 Å", "adatom's_Bader_charge_e": 1.08, "adatom's_Hirshfeld_moment_muB": 0.0, "change_in_the_work_function_eV": -0.57, "atoms_around_the_adatom_A": "W 0.00 0.00 0.00; Rh 0.24 -1.35 -1.78; S 2.36 0.10 0.20; S -2.40 0.36 0.08; Rh -1.17 1.27 -1.73; Rh 1.54 1.22 -1.64; Rh -2.46 -1.17 -1.65; Rh 2.89 -1.16 -1.67; Rh 0.21 3.51 -1.70; Rh 0.22 0.39 -3.93; Rh -1.14 -3.50 -1.70"}, "saddle of the hop": {"energy_over_the_lowest_site_eV": 0.838, "nearest_neighbours_A": "1 S at 2.25, 2 Rh at 2.36, 1 Rh at 2.41", "height_over_the_clean_slab's_outermost_atom_A": 0.17, "most_displaced_atom_of_the_slab": "S, by 2.42 Å, with its neighbours 1 W at 2.25, 1 Rh at 2.27 Å", "adatom's_Bader_charge_e": 0.96, "adatom's_Hirshfeld_moment_muB": 0.0, "change_in_the_work_function_eV": -0.48, "adatom's_rough_share_of_the_motion_along_the_path": 0.18, "atoms_around_the_adatom_A": "W 0.00 0.00 0.00; S -1.91 1.10 0.43; Rh 0.17 1.55 -1.77; Rh -1.25 -0.92 -1.77; Rh 1.48 -0.85 -1.70; Rh -2.55 1.47 -1.72; Rh 2.80 1.49 -1.73; Rh 0.11 -3.17 -1.73"}, "other site 1": {"energy_over_the_lowest_site_eV": 0.005, "nearest_neighbours_A": "1 Rh at 2.25, 1 S at 2.37, 1 S at 2.43, 1 Rh at 2.44, 1 Rh at 2.55", "height_over_the_clean_slab's_outermost_atom_A": 0.11, "most_displaced_atom_of_the_slab": "S, by 1.92 Å, with its neighbours 1 Rh at 2.30, 1 Rh at 2.33, 1 W at 2.37 Å", "adatom's_Bader_charge_e": 1.08, "adatom's_Hirshfeld_moment_muB": 0.0, "change_in_the_work_function_eV": -0.58, "atoms_around_the_adatom_A": "W 0.00 0.00 0.00; Rh 1.26 0.51 -1.79; S 1.07 -2.11 0.19; S -1.48 1.92 0.09; Rh -1.68 0.41 -1.72; Rh -0.31 -1.93 -1.65; Rh -0.23 2.75 -1.65; Rh 2.44 -1.89 -1.68; Rh -2.95 -1.91 -1.71; Rh -0.25 -0.35 -3.93; Rh 2.43 2.80 -1.77; Rh 3.79 0.42 -1.71"}, "other site 2": {"energy_over_the_lowest_site_eV": 0.036, "nearest_neighbours_A": "1 Rh at 2.24, 1 S at 2.38, 1 S at 2.44, 1 Rh at 2.45, 1 Rh at 2.53", "height_over_the_clean_slab's_outermost_atom_A": 0.17, "most_displaced_atom_of_the_slab": "S, by 1.55 Å, with its neighbours 1 Rh at 2.23, 2 Rh at 2.24 Å", "adatom's_Bader_charge_e": 1.06, "adatom's_Hirshfeld_moment_muB": 0.0, "change_in_the_work_function_eV": -0.58, "atoms_around_the_adatom_A": "W 0.00 0.00 0.00; Rh -0.17 1.36 -1.77; S -2.38 -0.09 0.12; S 2.42 -0.27 0.00; Rh 1.17 -1.22 -1.77; Rh -1.46 -1.17 -1.70; Rh 2.51 1.22 -1.77; Rh -2.81 1.22 -1.76; Rh -0.15 -3.45 -1.85; Rh 1.19 3.54 -1.77; Rh 1.19 0.46 -4.00"}, "other site 3": {"energy_over_the_lowest_site_eV": 0.054, "nearest_neighbours_A": "1 Rh at 2.25, 1 S at 2.36, 1 S at 2.43, 1 Rh at 2.44, 1 Rh at 2.57", "height_over_the_clean_slab's_outermost_atom_A": 0.12, "most_displaced_atom_of_the_slab": "S, by 1.96 Å, with its neighbours 1 Rh at 2.30, 1 Rh at 2.33, 1 W at 2.36 Å", "adatom's_Bader_charge_e": 1.08, "adatom's_Hirshfeld_moment_muB": 0.0, "change_in_the_work_function_eV": -0.57, "atoms_around_the_adatom_A": "W 0.00 0.00 0.00; Rh -0.21 -1.34 -1.79; S -2.35 0.11 0.20; S 2.41 0.33 0.07; Rh 1.16 1.25 -1.73; Rh -1.55 1.20 -1.66; Rh 2.47 -1.18 -1.67; Rh -2.90 -1.13 -1.69; Rh -0.22 3.51 -1.73; Rh -0.21 0.39 -3.94; Rh 1.11 -3.51 -1.78; Rh -1.53 -3.51 -1.72"}}, "in_the_other_searches": {"RPBE": {"lowest site": {"nearest_neighbours_A": "1 Rh at 2.27, 1 S at 2.37, 1 S at 2.44, 1 Rh at 2.46, 1 Rh at 2.60", "size_of_the_adatom's_moment_muB": 0.0}}}, "clean_surface": {"work_function_eV": {"PBEsol": 5.27, "r²SCAN+rVV10": 5.38, "RPBE": 5.15}, "largest_Hirshfeld_moment_of_an_atom_muB": {"PBEsol": 0.0, "r²SCAN+rVV10": 0.55, "RPBE": 0.0}}, "free_atom": {"moment_muB": {"PBEsol": 6.0, "r²SCAN+rVV10": 6.0, "RPBE": 6.0}, "note": "Each is that method's lowest state, while the real atom has 4 unpaired electrons (by ASE's table)."}, "notes_on_the_results": {"doubts": ["The search in PBEsol and RPBE stopped at its limit of paths or time, with rival routes untraced, so a barrier may be too high, and the direction that is called the easiest is only the easiest that was found.", "PBEsol converged on a lower saddle than the one given, which the search's last paths don't include, so it may have missed a lower route.", "For the saddle of the hop, the program warned in r²SCAN+rVV10 that it couldn't confirm the electronic state as the lowest.", "The clean slab is magnetic in r²SCAN+rVV10 (up to 0.55 μB on an atom), but not in PBEsol and RPBE. That magnetism may be an error of the functional, which its values then carry."]}, "run_times": ["r²SCAN+rVV10 relaxation of a bulk metal in the DFT code (1 atoms): 9 s on 8 vCPUs (AMD EPYC).", "r²SCAN+rVV10 relaxation of a clean slab (68 atoms): 1,399 s on 16 vCPUs (AMD EPYC).", "PBEsol relaxation of a bulk metal in the DFT code (1 atoms): 8 s on 8 vCPUs (AMD EPYC).", "PBEsol relaxation of a clean slab, 2 runs (68 atoms): 77 to 306 s each on 16 vCPUs (AMD EPYC).", "search for sites and paths on the learned potential PET-MAD-S v1.6.0 (69 atoms): 2,735 s on 8 vCPUs (AMD EPYC).", "PBEsol single points that steer the search in the DFT code, 31 runs (69 atoms): 80 to 445 s each on 16 vCPUs (AMD EPYC, AMD EPYC 9755, Intel Xeon, Intel Xeon 6975P-C, Intel Xeon Platinum 8259CL).", "search for sites and paths on the learned potential PET-MAD-S v1.6.0, corrected to the DFT points so far, 19 runs (69 atoms): 2,412 to 14,391 s each on 16 vCPUs (AMD EPYC, Intel Xeon).", "PBEsol points that settle a minimum, and its search for lower states, in the DFT code, 10 runs (69 atoms): 243 to 941 s each on 16 vCPUs (AMD EPYC, Intel Xeon).", "PBEsol points that settle a saddle, and its search for lower states, in the DFT code, 8 runs (69 atoms): 333 to 759 s each on 16 vCPUs (AMD EPYC, Intel Xeon).", "PBEsol single points that steer the search in the DFT code, 17 runs (69 atoms): 10 to 28 s each on one H100.", "PBEsol points that settle a saddle, and its search for lower states, in the DFT code, 11 runs (69 atoms): 32 to 57 s each on one H100.", "PBEsol points that settle a minimum, and its search for lower states, in the DFT code (69 atoms): 30 s on one H100.", "PBEsol single point of a clean slab, with the search for lower states, in the DFT code (68 atoms): 312 s on 16 vCPUs (AMD EPYC).", "PBEsol states of a free atom in the DFT code (1 atoms): 13 s on 8 vCPUs (AMD EPYC).", "r²SCAN+rVV10 single point of a clean slab, with the search for lower states, in the DFT code (68 atoms): 525 s on 16 vCPUs (AMD EPYC).", "r²SCAN+rVV10 states of a free atom in the DFT code (1 atoms): 31 s on 8 vCPUs (AMD EPYC).", "r²SCAN+rVV10 points that settle a minimum, and its search for lower states, in the DFT code, 3 runs (69 atoms): 48 to 72 s each on one H100.", "r²SCAN+rVV10 points that settle a saddle, and its search for lower states, in the DFT code, 3 runs (69 atoms): 90 to 129 s each on one H100.", "RPBE relaxation of a bulk metal in the DFT code (1 atoms): 8 s on 8 vCPUs (AMD EPYC).", "RPBE relaxation of a clean slab, 2 runs (68 atoms): 191 to 401 s each on 16 vCPUs (AMD EPYC, Intel Xeon).", "RPBE single point of a clean slab, with the search for lower states, in the DFT code (68 atoms): 836 s on 16 vCPUs (Intel Xeon).", "RPBE states of a free atom in the DFT code (1 atoms): 13 s on 8 vCPUs (AMD EPYC).", "RPBE points that settle a minimum, and its search for lower states, in the DFT code, 7 runs (69 atoms): 36 to 57 s each on one H100.", "RPBE points that settle a saddle, and its search for lower states, in the DFT code, 7 runs (69 atoms): 38 to 58 s each on one H100.", "RPBE single points that steer the search in the DFT code, 17 runs (69 atoms): 14 to 28 s each on one H100.", "PBEsol relaxation of a clean slab (68 atoms): 11 s on one H100.", "PBEsol single point of a clean slab, with the search for lower states, in the DFT code (68 atoms): 24 s on one H100.", "r²SCAN+rVV10 relaxation of a clean slab (68 atoms): 18 s on one H100.", "r²SCAN+rVV10 single point of a clean slab, with the search for lower states, in the DFT code (68 atoms): 80 s on one H100.", "RPBE relaxation of a clean slab (68 atoms): 13 s on one H100.", "RPBE single point of a clean slab, with the search for lower states, in the DFT code (68 atoms): 21 s on one H100."]}